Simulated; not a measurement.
{"formula": "Rb2NiBr5", "space_group": "I4mm", "property": "magnetic ground state among collinear orders", "method": {"name": "r²SCAN+U+rVV10 (U = 2.4 eV on Ni)", "program": "dft", "known_error": "On oxides and halides with a U in our tests, it told rightly whether a magnet has a net moment or is an antiferromagnet in 158 of 184, missed measured ordered moments by 0.3 μB on average, and gave an order to 10 of 11 that really have none. Its competing phases and elements may have used any of our builds. Put on one zero, their energies agreed within 0.13 meV per atom in nine of ten, but about one magnetic run in fifty ended in another state."}, "notes": ["The moments are spins alone, and a site's is that within a sphere whose radius is about 0.4 of its atom's shortest bond.", "A label such as Br2 counts that element's sites, in the structure's order.", "In our tests on five chlorides and bromides, the gap in r²SCAN with a U was up to 1.5 eV too narrow."], "caution": "Some of these results are doubtful; see the notes after them.", "structure": {"cell": {"a": 7.499, "c": 9.392}, "sites": [["Rb", "4b", 0, 0.5, 0], ["Ni", "2a", 0, 0, 0.2144], ["Br", "2a", 0, 0, 0.9543], ["Br", "8c", 0.2249, 0.2249, 0.2523]], "relaxed_in": "r²SCAN+U+rVV10 (U = 2.4 eV on Ni)", "starting_structure": "a calculated one from the Open Quantum Materials Database"}, "values": {"magnetic_order": "ferromagnetic", "kind_of_order_is_decided_in_this_method": true, "net_moment_μB_per_formula_unit": 1.0, "magnetisation_T": 0.044, "site_moments_μB": {"Ni": 1.28, "Br2": -0.05}, "list_of_orders": [{"order": "parallel spins", "energy_meV_per_magnetic_atom": 0}, {"order": "spins opposed in 1/4 of the Ni–Ni pairs at 7.08 Å and 1/4 at 7.50 Å", "energy_meV_per_magnetic_atom": 7.3}, {"order": "spins opposed in half of the Ni–Ni pairs at 7.08 Å and all at 7.50 Å", "energy_meV_per_magnetic_atom": 14.6}, {"order": "spins opposed in half of the Ni–Ni pairs at 7.08 Å and half at 7.50 Å", "energy_meV_per_magnetic_atom": 14.7}, {"order": "spins opposed in all of the Ni–Ni pairs at 7.08 Å and none at 7.50 Å", "energy_meV_per_magnetic_atom": 25}]}, "ground_state": {"method": "r²SCAN+U+rVV10", "program": "dft", "energy_above_hull_meV_per_atom": 90}, "notes_on_the_results": {"notes": ["By their coarse meshes of k-points, the list's energies can be several meV off.", "This is the lowest state found from six collinear starts. The list's distances and energies, per Ni, are from rougher runs with fewer k-points, on the structure relaxed from parallel spins. With the full k-points, and relaxed only where that promised a gain, the best other state of short period (spins opposed in half of the pairs at 7.08 Å and all at 7.50 Å) lies 14.5 meV per Ni higher. An order that turns over less often, as with two layers up and two down, or unevenly, as with one spin in four, lies closer to parallel spins, at +7.3 meV per Ni with the full k-points, but isn't counted as the best other state. The list leaves out the state without moments, which lies at +714.", "The electrons with a U may settle in several states, and this is the lowest that a search found in this cell."]}}